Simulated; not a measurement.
{"formula": "YRh2Sb2", "space_group": "P4/nmm", "property": "Mössbauer parameters", "of": {"nucleus": "121Sb"}, "method": {"name": "r²SCAN", "program": "dft", "known_error": "In our tests its isomer shifts missed 16 measured ones by 0.5 mm/s on average, and its quadrupole couplings missed 83 measured ones of various elements, three of them Sb's, by 10% in the median."}, "notes": ["The parameters are for atoms at rest. Velocities are for the γ ray of 37.13 keV. The coupling is eQVzz, for the ground level's tabulated quadrupole moment Q of −543 mb (Stone, IAEA, INDC(NDS)-0833, 2021). A site's number counts its element's sites in the structure's order.", "The hyperfine field rests on the calculated magnetic order, leaves out its orbital and dipolar parts, and isn't given as a value. At Sb in Pd₂MnSb it was 15% too large (Phys. Rev. C 13, OSTI 7362589).", "The isomer shift is against InSb, from the density at the nucleus by a straight line that is fitted to the measured shifts of 16 sites. In our tests that line put InSb itself at +0.47 mm/s, and not at zero. How well it ranks similar crystals hasn't been tested.", "Spin–orbit coupling is left out, which can move the gradients at and beside Sb. In our tests it moved some heavy elements' by next to nothing, and Bi's in Bi₂Se₃ by over half.", "The gradients are those of the magnetic state, whose order, uneven filling of the orbitals or slight distortion can give a site a gradient or an asymmetry that the structure's symmetry forbids.", "The remaining notes are on the crystal's structure and ground state.", "The magnetic orders were compared without spin–orbit coupling, which is strong on Rh, and can change which is lowest."], "caution": "The crystal's structure or ground state is in some doubt; see the notes after the results.", "structure": {"origin_choice": 2, "cell": {"a": 4.423, "c": 10.654}, "sites": [["Y", "2c", 0.25, 0.25, 0.2363], ["Rh", "2a", 0.75, 0.25, 0], ["Rh", "2c", 0.25, 0.25, 0.6284], ["Sb", "2b", 0.75, 0.25, 0.5], ["Sb", "2c", 0.25, 0.25, 0.8662]], "relaxed_in": "r²SCAN", "starting_structure": "a calculated one from the Open Quantum Materials Database"}, "values": {"sites": {"Sb1": {"isomer_shift_mm_per_s": 1.3, "quadrupole_coupling_mm_per_s": 5.53, "Vzz_1e21_V_per_m2": -12.6, "asymmetry": 0, "Vzz_axis": "along c", "contact_hyperfine_field_T": null}, "Sb2": {"isomer_shift_mm_per_s": 2.59, "quadrupole_coupling_mm_per_s": 2.18, "Vzz_1e21_V_per_m2": -4.96, "asymmetry": 0, "Vzz_axis": "along c (towards a neighbouring Rh)", "contact_hyperfine_field_T": null}}, "mean_isomer_shift_mm_per_s": 1.94}, "ground_state": {"method": "r²SCAN", "program": "dft", "energy_above_hull_meV_per_atom": 94, "magnetic_order": "ferromagnetic", "kind_of_order_is_decided_in_this_method": false}, "notes_on_the_results": {"notes": ["At Sb1 the calculation gives a contact hyperfine field of +0.5 T, counted as positive along the crystal's net spin moment.", "At Sb2 the calculation gives a contact hyperfine field of +3.5 T, counted as positive along the crystal's net spin moment.", "By Löwdin's projections, Sb1's valence shell holds 1.54 s and 3.37 p electrons, of which the p orbital along the axis of Vzz holds 1.26 electrons, and the two across it 1.06 each on average; Sb2's valence shell holds 1.47 s and 3.52 p electrons, of which the p orbital along the axis of Vzz holds 1.16 electrons, and the two across it 1.18 each on average. These counts move charge from anions to cations, so they compare only between sites with like neighbours, and to about 0.03 electron. In our tests such counts followed large changes of a gradient, but not always those of about 10%. In a few test crystals an s electron was worth about −19 mm/s of shift, and a p electron +1.", "The remaining notes are on the crystal's structure and ground state.", "The magnetic order is undecided, since the lowest states are too close to rank with confidence. DFT often gives a metal weak moments that the real one lacks, so this one's may not be real."]}, "run_times": {"this_property": ["r²SCAN single point with electric field gradients, 2 runs (10 atoms, spin-polarised): 41 s (968 k-points) and 60 s (1,960 k-points) on 16 vCPUs (AMD EPYC).", "r²SCAN single point (10 atoms, 512 k-points, spin-polarised): 30 s on 16 vCPUs (AMD EPYC).", "Together these used 35 vCPU-minutes."]}}